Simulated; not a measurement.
{"formula": "Ni4Zn3", "space_group": "R-3", "property": "plasma frequency and Fermi velocity", "method": {"name": "r²SCAN", "program": "The DFT code and BoltzTraP2 26.3.1", "known_error": "In our tests on 28 metals, its plasma frequencies missed the measured ones by 13% in the median and were mostly too high, most of all in the magnets Fe and FeSn, at 1.7 and 2.6 times the measured."}, "notes": ["BoltzTraP2 interpolated the bands from 5748 irreducible k-points. The sums over the Fermi surface are at 300 K, without spin–orbit coupling. The plasma frequency is Drude's, unscreened. All electrons are taken to have one mean free path λ, which isn't calculated. Correlations that make electrons heavier are left out."], "values": {"plasma_frequency_eV": 3.85, "rms_fermi_velocity_1e5_m_per_s": 3.11, "resistivity_times_mean_free_path_1e-16_ohm_m2": 12.2, "lowest_plasma_frequency_eV": 3.38, "highest_plasma_frequency_eV": 4.06, "resistivity_times_mean_free_path_along_best_axis_1e-16_ohm_m2": 11.1, "resistivity_times_mean_free_path_along_worst_axis_1e-16_ohm_m2": 15.0}, "structure": {"cell": {"a": 10.592, "c": 4.918}, "sites": [["Ni", "3a", 0, 0, 0], ["Ni", "3b", 0, 0, 0.5], ["Ni", "18f", 0.0471, 0.2376, 0.1647], ["Zn", "18f", 0.0466, 0.2353, 0.669]], "relaxed_in": "r²SCAN", "starting_structure": "a calculated one from the Alexandria database"}, "ground_state": {"method": "r²SCAN", "program": "dft", "energy_above_hull_meV_per_atom": 24, "magnetic_order": "none"}, "notes_on_the_results": {"notes": ["The plasma frequency is 4.06 eV in the ab plane and 3.38 along c, with a root mean square of 3.85. On their own k-mesh, these sums have 0.67 states per eV and atom at the Fermi level.", "The resistivity times λ is 11.1 × 10⁻¹⁶ Ω m² in the ab plane and 15.0 along c, with a harmonic mean of 12.2."]}, "run_times": {"this_property": ["r²SCAN single point with band energies, 16 runs (14 atoms, 320 k-points): from 12 s (bands at 86 k-points) to 37 s (bands at 623 k-points) on 16 vCPUs, summing to 7.5 min.", "BoltzTraP2, band interpolation and Boltzmann transport, 4 runs (14 atoms, 7 bands): from 8 s (86 irreducible k-points) to 31 s (1,853 irreducible k-points) on 4 vCPUs (AMD EPYC), summing to 57 s.", "BoltzTraP2, band interpolation and Boltzmann transport (14 atoms, 7 bands, 5,748 irreducible k-points): 88 s on 32 vCPUs (AMD EPYC).", "Together these used 2.8 vCPU-hours."]}}